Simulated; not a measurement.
{"material": "amorphous SiO₂/largely crystalline HfO₂ with an oxide layer of 50% Mg and 50% Sc, at 10.9×10¹⁴ cations/cm²", "family": "thinner and thicker dipole layers between amorphous silica and largely crystalline hafnia", "design": {"dopant": "Sc", "codopant": "Mg", "share": 50, "cations": 12}, "added_cations_1e14_per_cm2": {"Mg": 5.44, "Sc": 5.44}, "method": "Learned potentials made this structure. NEP89 quenched the two films, and PET-MAD relaxed them, and then, with every mass set to 25 u, melted the middle of the stack at 5000 K, held it at 3200 K for 4.5 ps, cooled it to 1400 K in 9 ps and then to 100 K, and relaxed it. r²SCAN at 500 eV (PAW, Γ point, dipole correction) then relaxed it for up to 12 steps, towards 0.12 eV/Å. Atoms tagged 0 stayed where the potentials put them, and those tagged 2 moved as one body. The undoped stacks' and crystalline oxides' values were calculated beforehand in the DFT code, with the same PAW files. A threshold shift is the vacuum step of a blank, which is the same stack with a layer of HfO₂, less this stack's. The blank's layer has as many cations as this one. What HSE06 adds to the blank is taken from a blank with eight. No cell was tested for whether bonds still join the silica to the hafnia.", "check_against_measurements": "At this dose the method failed its check. With La, Al and Y, mean shifts from the blank were 0.37 V off, where predicting no shift gives 0.29, though the three came out in the measured order. From the stack with no layer, which wasn't the check's zero, they were 0.20 V off. The measured values were interpolated or scaled from other doses, and the other elements and quantities are unchecked at this one. Measured with Mg alone, in other stacks: −0.2 V (Ritzenthaler et al., ICICDT 2015) and −0.5 V (Sato et al., VLSI Symposium 2008), both at unknown doses. Measured with Sc alone, in other stacks: −0.05 V for a whole film of its oxide, with fixed charge taken out (Adachi et al., ECS Transactions 11(4), 157, 2007).", "limits": "There is no silicon channel, gate metal or fixed charge, and the layer was put at the interface by hand. The potentials have no explicit long-range electrostatics. PET-MAD's energies favour large dipoles more than r²SCAN's do, so it probably exaggerates differences between layers. The slab's free faces can set its gap. The melt's height is fixed by an assumed volume for each oxide, which the added thickness mostly repeats.", "note": "This is one small glass. Its step scatters from glass to glass by 0.6 to 1.2 V, depending on the layer, so only the mean of many is a prediction. A state's shares are as the DFT code divides it among the atoms, and another division would give other shares.", "zero_of_the_shifts": "The blank only adds HfO₂ to HfO₂, which should shift nothing, yet its vacuum step lies 0.41 ± 0.05 V from that of the stack with no layer, for an unknown cause. So the zero of these shifts is unsure by about that much, and those from the blank were mostly more negative than the measured ones.", "threshold_shift_of_all_cells_V": {"mean": -0.558, "standard_error": 0.078, "cells": 127, "mean_from_the_stack_with_no_layer": -0.146}, "r2SCAN": {"vacuum_step_hafnia_less_silica_eV": -0.034, "slab_gap_eV": 3.541, "highest_filled_state_shares": {"Si": 0.0, "O": 0.95, "Hf": 0.05, "Sc": 0.0, "Mg": 0.0}, "lowest_empty_state_shares": {"Si": 0.04, "O": 0.23, "Hf": 0.0, "Sc": 0.72, "Mg": 0.01}, "threshold_shift_V": -1.481, "largest_force_left_eV_per_angstrom": 0.083, "dopants": {"Mg": {"effective_coordination_number": 4.64, "oxygen_bond_angstrom": 2.052, "share_of_its_oxygens_on_Si": 0.35, "share_of_its_oxygens_on_Hf": 0.65}, "Sc": {"effective_coordination_number": 4.93, "oxygen_bond_angstrom": 2.091, "share_of_its_oxygens_on_Si": 0.54, "share_of_its_oxygens_on_Hf": 0.54}}, "Si_O_Si_bridges": 41, "oxygens_on_one_Si": 14, "O_O_bonds": 0}, "structure_from_the_learned_potentials": {"cell_angstrom": [10.5, 10.5, 29.0], "elements": "Si Si O O O Si O Si Si O O Si O O Si O O O O O O Si O O Si Si Si Si O O O Si O O O O Si O Si O O O O O Si O O O Si O O Si O Si O O Si O O O Si O Si O O O O O Si O Si O Hf O Hf O O O O O O O O O Hf Hf Hf Hf O O O O O O O Hf Hf Hf O O O O O Hf Hf O O O O Hf O Hf O O O Hf O Hf Hf O Hf O O Hf O O O O Hf Hf Hf O Hf O O O O O Hf O Hf O O O Sc Mg O Sc O O Mg O Sc O O Mg O O Sc O Sc O Mg Sc O Mg O O O O Mg", "tags": "110100111011100001001011010000100110001000000011011111000101111100111011111111111121212121222112112221222221222212122122121212212121112121111222111111111111111111111111111", "positions_angstrom": [[0.918, 3.409, 12.776], [5.792, 7.572, 9.31], [6.332, 1.3, 5.042], [6.083, 3.625, 13.128], [5.314, 8.679, 8.25], [4.929, 1.329, 5.896], [3.102, 10.365, 11.995], [8.093, 3.522, 10.413], [5.64, 4.542, 14.374], [9.841, 3.925, 6.769], [6.589, 3.017, 10.736], [3.774, 6.77, 16.836], [0.129, 0.633, 10.166], [1.359, 10.039, 5.289], [8.41, 9.022, 7.236], [3.289, 8.158, 5.469], [5.456, 6.79, 6.265], [1.175, 2.835, 11.312], [3.045, 9.826, 7.482], [9.927, 9.384, 6.807], [4.504, 6.763, 9.892], [8.284, 3.799, 7.231], [4.314, 2.208, 11.464], [2.55, 1.438, 9.698], [10.483, 0.13, 5.934], [9.172, 6.227, 11.796], [7.74, 1.018, 5.816], [6.879, 6.454, 6.96], [4.402, 2.863, 5.976], [0.426, 1.409, 6.804], [8.399, 10.166, 11.259], [3.821, 6.833, 6.248], [3.861, 0.31, 5.206], [8.49, 6.406, 13.277], [10.408, 0.655, 12.804], [8.003, 7.577, 6.631], [0.567, 2.962, 7.195], [3.082, 6.84, 7.726], [1.038, 1.951, 9.971], [7.867, 2.301, 6.803], [8.279, 9.181, 8.828], [9.19, 0.723, 5.063], [6.716, 6.516, 8.579], [3.444, 5.372, 5.622], [4.472, 10.071, 8.255], [1.948, 3.514, 6.621], [6.208, 1.029, 12.767], [4.426, 10.324, 9.89], [2.856, 9.693, 5.851], [1.558, 2.511, 13.984], [8.97, 2.287, 11.01], [3.438, 5.82, 8.965], [6.438, 8.367, 10.581], [9.59, 0.798, 11.454], [8.104, 3.951, 8.823], [0.556, 2.949, 8.813], [3.469, 4.04, 6.571], [2.054, 4.711, 12.786], [7.447, 10.14, 6.598], [9.957, 3.928, 13.098], [5.857, 2.403, 12.062], [2.805, 7.223, 12.22], [1.896, 5.971, 11.692], [0.674, 4.494, 15.427], [3.98, 4.497, 8.076], [5.157, 0.792, 7.429], [2.347, 5.543, 10.136], [8.5, 4.948, 11.071], [3.569, 0.93, 10.841], [7.414, 4.981, 6.535], [8.075, 8.86, 10.409], [8.85, 7.559, 10.896], [7.596, 6.674, 19.864], [4.829, 8.352, 18.249], [7.499, 1.386, 19.808], [4.378, 2.889, 18.146], [7.494, 2.68, 18.151], [2.486, 7.485, 17.553], [0.81, 0.446, 15.806], [7.268, 8.148, 15.586], [6.117, 2.832, 20.342], [9.23, 5.427, 19.92], [2.38, 9.631, 23.949], [8.101, 10.336, 17.488], [2.378, 2.947, 22.424], [9.413, 9.184, 18.594], [5.877, 8.196, 22.429], [0.424, 2.356, 15.946], [4.128, 6.793, 21.943], [5.755, 8.132, 20.408], [9.379, 9.627, 23.954], [7.627, 9.315, 22.137], [2.377, 1.571, 23.896], [5.792, 5.539, 20.124], [2.379, 2.87, 16.593], [4.13, 0.282, 23.521], [1.688, 9.372, 16.814], [9.24, 4.178, 18.368], [2.378, 6.822, 23.899], [0.628, 9.314, 22.134], [0.631, 6.794, 21.942], [7.385, 5.243, 18.199], [0.628, 4.065, 22.131], [5.878, 2.948, 22.424], [7.629, 0.28, 23.522], [2.376, 4.38, 23.95], [7.626, 6.795, 21.943], [2.668, 5.325, 20.027], [4.127, 1.544, 21.94], [7.628, 5.531, 23.522], [0.63, 1.543, 21.938], [9.378, 2.947, 22.423], [4.814, 7.602, 15.914], [5.879, 4.376, 23.953], [2.025, 2.568, 20.068], [4.128, 5.531, 23.525], [7.629, 1.543, 21.939], [4.096, 6.689, 19.829], [0.629, 5.53, 23.522], [9.378, 6.818, 23.897], [0.361, 1.425, 19.731], [4.128, 4.065, 22.136], [9.196, 8.042, 20.248], [9.378, 8.197, 22.428], [0.724, 10.243, 18.617], [4.131, 9.317, 22.132], [9.378, 1.567, 23.892], [2.876, 8.326, 20.25], [2.379, 8.198, 22.427], [4.316, 9.676, 19.596], [0.629, 0.282, 23.52], [6.016, 0.162, 19.225], [5.874, 4.012, 18.782], [7.642, 7.873, 18.175], [5.878, 9.625, 23.958], [4.359, 5.645, 17.897], [9.379, 4.378, 23.951], [9.324, 2.79, 20.201], [4.039, 1.519, 16.565], [9.143, 0.228, 19.976], [6.39, 9.17, 17.088], [5.879, 1.565, 23.891], [7.629, 4.065, 22.134], [5.875, 6.816, 23.899], [0.776, 6.188, 16.731], [7.684, 1.501, 16.507], [0.028, 8.159, 17.159], [6.569, 7.188, 14.033], [5.102, 8.635, 13.315], [0.31, 6.244, 11.71], [3.505, 7.467, 14.266], [10.48, 2.445, 17.945], [9.088, 4.608, 14.725], [2.826, 5.986, 15.679], [2.203, 8.831, 14.972], [5.179, 0.084, 14.063], [4.669, 3.641, 15.32], [0.754, 4.969, 18.33], [4.145, 8.652, 11.635], [3.367, 0.024, 17.778], [2.547, 3.807, 18.647], [4.939, 5.892, 13.778], [1.71, 0.253, 13.896], [2.682, 4.116, 14.922], [3.532, 0.825, 14.824], [7.644, 6.475, 16.686], [9.32, 5.539, 16.629], [6.96, 5.216, 15.128], [5.901, 0.506, 16.1], [8.95, 2.757, 15.643], [0.699, 5.633, 20.315]]}, "structure_after_r2SCAN": {"cell_angstrom": [10.5, 10.5, 29.0], "elements": "Si Si O O O Si O Si Si O O Si O O Si O O O O O O Si O O Si Si Si Si O O O Si O O O O Si O Si O O O O O Si O O O Si O O Si O Si O O Si O O O Si O Si O O O O O Si O Si O Hf O Hf O O O O O O O O O Hf Hf Hf Hf O O O O O O O Hf Hf Hf O O O O O Hf Hf O O O O Hf O Hf O O O Hf O Hf Hf O Hf O O Hf O O O O Hf Hf Hf O Hf O O O O O Hf O Hf O O O Sc Mg O Sc O O Mg O Sc O O Mg O O Sc O Sc O Mg Sc O Mg O O O O Mg", "tags": "110100111011100001001011010000100110001000000011011111000101111100111011111111111121212121222112112221222221222212122122121212212121112121111222111111111111111111111111111", "positions_angstrom": [[0.856, 3.484, 12.68], [5.784, 7.564, 9.312], [6.332, 1.3, 5.042], [6.065, 3.63, 13.075], [5.314, 8.679, 8.25], [4.929, 1.329, 5.896], [3.027, 10.425, 11.931], [8.04, 3.542, 10.403], [5.554, 4.616, 14.247], [9.841, 3.925, 6.769], [6.532, 3.031, 10.67], [3.695, 6.902, 16.651], [0.067, 0.636, 10.128], [1.359, 10.039, 5.289], [8.41, 9.022, 7.236], [3.289, 8.158, 5.469], [5.456, 6.79, 6.265], [1.171, 2.803, 11.275], [3.045, 9.826, 7.482], [9.927, 9.384, 6.807], [4.497, 6.746, 9.876], [8.284, 3.799, 7.231], [4.243, 2.28, 11.388], [2.513, 1.411, 9.62], [10.483, 0.13, 5.934], [9.116, 6.245, 11.745], [7.74, 1.018, 5.816], [6.879, 6.454, 6.96], [4.402, 2.863, 5.976], [0.426, 1.409, 6.804], [8.348, 10.189, 11.241], [3.821, 6.833, 6.248], [3.861, 0.31, 5.206], [8.431, 6.463, 13.208], [10.354, 0.685, 12.762], [8.003, 7.577, 6.631], [0.567, 2.962, 7.195], [3.082, 6.84, 7.726], [1.014, 1.925, 9.945], [7.867, 2.301, 6.803], [8.279, 9.181, 8.828], [9.19, 0.723, 5.063], [6.716, 6.516, 8.579], [3.444, 5.372, 5.622], [4.472, 10.071, 8.255], [1.948, 3.514, 6.621], [6.114, 1.03, 12.637], [4.419, 10.358, 9.875], [2.856, 9.693, 5.851], [1.464, 2.61, 13.903], [8.921, 2.306, 10.981], [3.431, 5.817, 8.952], [6.406, 8.382, 10.575], [9.535, 0.823, 11.422], [8.104, 3.951, 8.823], [0.556, 2.949, 8.813], [3.469, 4.04, 6.571], [2.006, 4.768, 12.67], [7.447, 10.14, 6.598], [9.905, 4.047, 12.939], [5.789, 2.436, 11.993], [2.707, 7.299, 12.106], [1.83, 6.025, 11.6], [0.58, 4.631, 15.267], [3.98, 4.497, 8.076], [5.157, 0.792, 7.429], [2.298, 5.562, 10.069], [8.391, 4.988, 11.035], [3.528, 0.975, 10.794], [7.414, 4.981, 6.535], [8.036, 8.882, 10.4], [8.801, 7.571, 10.839], [7.499, 6.891, 19.681], [4.75, 8.562, 18.022], [7.376, 1.645, 19.626], [4.281, 3.068, 17.979], [7.381, 2.884, 17.939], [2.44, 7.621, 17.415], [0.717, 0.57, 15.708], [7.18, 8.287, 15.396], [5.999, 3.091, 20.143], [9.15, 5.676, 19.741], [2.257, 9.904, 23.746], [8.044, 10.492, 17.222], [2.255, 3.22, 22.22], [9.321, 9.402, 18.41], [5.754, 8.469, 22.226], [0.322, 2.476, 15.804], [4.005, 7.066, 21.74], [5.636, 8.399, 20.202], [9.256, 9.9, 23.75], [7.504, 9.588, 21.933], [2.254, 1.844, 23.692], [5.681, 5.792, 19.916], [2.275, 3.016, 16.45], [4.007, 0.555, 23.317], [1.619, 9.527, 16.716], [9.148, 4.382, 18.228], [2.255, 7.095, 23.695], [0.505, 9.588, 21.93], [0.508, 7.067, 21.739], [7.314, 5.446, 18.041], [0.505, 4.338, 21.927], [5.755, 3.221, 22.22], [7.506, 0.554, 23.318], [2.253, 4.653, 23.746], [7.504, 7.068, 21.739], [2.564, 5.546, 19.83], [4.004, 1.817, 21.736], [7.506, 5.804, 23.319], [0.508, 1.816, 21.734], [9.255, 3.22, 22.22], [4.743, 7.68, 15.696], [5.756, 4.649, 23.749], [1.906, 2.791, 19.875], [4.005, 5.804, 23.321], [7.506, 1.816, 21.735], [3.971, 6.917, 19.627], [0.506, 5.804, 23.318], [9.256, 7.091, 23.693], [0.241, 1.641, 19.555], [4.006, 4.338, 21.932], [9.079, 8.288, 20.063], [9.255, 8.47, 22.224], [0.635, 10.447, 18.471], [4.008, 9.59, 21.929], [9.255, 1.84, 23.688], [2.772, 8.579, 20.035], [2.256, 8.471, 22.223], [4.262, 9.884, 19.412], [0.506, 0.555, 23.316], [5.944, 0.398, 18.984], [5.761, 4.245, 18.574], [7.558, 8.066, 17.99], [5.755, 9.898, 23.754], [4.281, 5.793, 17.71], [9.256, 4.651, 23.747], [9.204, 3.04, 20.006], [3.957, 1.685, 16.425], [9.011, 0.475, 19.746], [6.332, 9.345, 16.904], [5.756, 1.838, 23.687], [7.506, 4.338, 21.93], [5.752, 7.09, 23.695], [0.679, 6.362, 16.553], [7.581, 1.676, 16.319], [-0.035, 8.32, 17.04], [6.425, 7.274, 13.924], [4.985, 8.708, 13.196], [0.249, 6.287, 11.597], [3.369, 7.577, 14.125], [10.363, 2.637, 17.776], [9.013, 4.739, 14.587], [2.721, 6.12, 15.517], [2.097, 8.942, 14.86], [5.055, 0.162, 13.968], [4.572, 3.734, 15.196], [0.654, 5.162, 18.15], [4.057, 8.718, 11.538], [3.266, 0.206, 17.635], [2.448, 4.003, 18.461], [4.847, 5.928, 13.586], [1.617, 0.306, 13.832], [2.581, 4.238, 14.8], [3.421, 0.942, 14.706], [7.576, 6.65, 16.519], [9.234, 5.714, 16.437], [6.842, 5.326, 15.017], [5.801, 0.663, 15.924], [8.862, 2.876, 15.425], [0.61, 5.899, 20.118]]}, "run_times": ["melt and quench of 2 cells with the learned potential PET-MAD, 64 runs (171 atoms): 2,186 to 6,576 s each on 4 vCPUs (AMD EPYC, Intel Xeon).", "r²SCAN relaxation, 127 runs (171 atoms): 106 to 808 s each on 16 vCPUs (AMD EPYC, Intel Xeon).", "HSE06 single point, 4 runs (171 atoms): 643 to 748 s each on 16 vCPUs (AMD EPYC)."]}